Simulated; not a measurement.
{"formula": "CClF3", "space_group": "Cmc2_1", "property": "refractive index and optical absorption", "method": {"name": "r²SCAN+rVV10 by independent particles, moved to HSE06's gap, without excitons, local fields, phonons or spin–orbit coupling", "program": "dft", "known_error": "In our tests on three crystals of molecules or rare-gas atoms the refractive index was 6 to 9% too high, partly because their relaxed cells are denser than the measured ones."}, "notes": ["Local fields, which are strong in a molecule or a molecular ion, would lower the index most along its bonds, and can halve the birefringence.", "The onsets rest on HSE06's gap, which is too narrow in such crystals, and leave out excitons, which lower a real edge and so take back much of that error, or reverse it. In our two tests, that gap lay 0.3 and 0.4 eV above the measured edge of absorption.", "The remaining notes are on the crystal's structure and ground state.", "In a crystal of molecules, the gap in r²SCAN+rVV10 was typically 35 to 45% narrower than by G₀W₀ in our tests."], "structure": {"cell": {"a": 7.024, "b": 9.472, "c": 4.571}, "sites": [["C", "4a", 0, 0.184, 0], ["Cl", "4a", 0, 0.3636, 0.0986], ["F", "4a", 0, 0.1705, 0.7107], ["F", "8b", 0.1535, 0.1201, 0.1064]], "relaxed_in": "r²SCAN+rVV10", "starting_structure": "a calculated one from the Materials Project"}, "values": {"refractive_index_at_long_wavelengths": 1.47, "electronic_permittivity": 2.16, "refractive_index_at_589_nm": 1.48, "refractive_index_at_589_nm_by_polarisation": {"along a": 1.43, "along b": 1.55, "along c": 1.45}, "birefringence_at_long_wavelengths": 0.107, "birefringence_at_589_nm": 0.112, "abbe_number": 82, "onset_of_direct_absorption_at_1_per_μm_eV": 8.5, "onset_above_band_gap_eV": 0.1, "onset_of_direct_absorption_at_10_per_μm_eV": 8.78, "direct_absorption_at_589_nm_per_μm": 0, "efficiency_of_an_ideal_solar_cell_0.5_μm_thick_by_direct_absorption_percent": 0.0}, "ground_state": {"method": "r²SCAN+rVV10", "program": "dft", "energy_above_hull_meV_per_atom": 19, "magnetic_order": "none"}, "notes_on_the_results": {"notes": ["Every transition is moved up by 1.26 eV, which makes the least direct gap 8.40 eV, as in HSE06. That is also its band gap.", "The transition across r²SCAN+rVV10's least direct gap, at Γ, is weak: its Kane energy 2|p|²/m is 0.21 eV, as a mean over polarisations (0.00 along a, 0.00 along b and 0.62 along c). That is summed over the 2 transitions within about 0.03 eV of the lowest. The first transition at that point whose mean Kane energy is 1 eV or more lies 1.52 eV higher.", "Some polarisation reaches 1 per μm at 8.41 eV, and at 8.73 eV all of them do, a spread of 0.32 eV. By axis, it is first reached at 8.73 eV along a, 8.62 eV along b and 8.41 eV along c.", "Up to 15 eV, the mean ε₂, smoothed by 0.1 eV, has peaks of 1.4 at 9.1 eV, 4.1 at 11.0 eV, 2.8 at 11.7 eV and 3.0 at 14.4 eV."]}, "run_times": {"this_property": ["HSE06 single point with band energies (10 atoms, 36 k-points, bands at 6 k-points): 5 s on 16 vCPUs (AMD EPYC 9R45).", "r²SCAN+rVV10 single point with independent-particle optics (10 atoms, 96 k-points, 48-point k-mesh for the optics, 69 bands, k·p interpolation between the k-points): 28 s on 4 vCPUs (AMD EPYC).", "r²SCAN+rVV10 single point with independent-particle optics (10 atoms, 96 k-points, 1 k-point for the optics, 24 empty bands): 17 s on 4 vCPUs (AMD EPYC).", "Together these used 4.3 vCPU-minutes."]}}